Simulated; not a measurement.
{"formula": "TiVW2", "space_group": "F-43m", "property": "plasma frequency and Fermi velocity", "method": {"name": "r²SCAN", "program": "The DFT code and BoltzTraP2 26.3.1", "known_error": "In our tests on 28 metals, its plasma frequencies missed the measured ones by 13% in the median and were mostly too high, most of all in the magnets Fe and FeSn, at 1.7 and 2.6 times the measured."}, "notes": ["BoltzTraP2 interpolated the bands from 169 irreducible k-points. The sums over the Fermi surface are at 300 K, without spin–orbit coupling, averaged over magnetic domains. The plasma frequency is Drude's, unscreened. All electrons are taken to have one mean free path λ, which isn't calculated. Correlations that make electrons heavier are left out.", "These are the figures of the magnetic order that is given, and can change much with that order.", "The remaining notes are on the crystal's structure and ground state.", "r²SCAN can give a metal moments that are too large, or that the real one lacks, and can choose the wrong order."], "caution": "The crystal's structure or ground state is in some doubt; see the notes after the results.", "values": {"plasma_frequency_eV": 4.51, "rms_fermi_velocity_1e5_m_per_s": 4.02, "resistivity_times_mean_free_path_1e-16_ohm_m2": 10.4}, "structure": {"cell": {"a": 6.279}, "sites": [["Ti", "4a", 0, 0, 0], ["V", "4c", 0.25, 0.25, 0.25], ["W", "4b", 0.5, 0.5, 0.5], ["W", "4d", 0.75, 0.75, 0.75]], "relaxed_in": "r²SCAN", "starting_structure": "a calculated one from the Open Quantum Materials Database"}, "ground_state": {"method": "r²SCAN", "program": "dft", "energy_above_hull_meV_per_atom": 28, "magnetic_order": "antiferromagnetic"}, "notes_on_the_results": {"notes": ["On their own k-mesh, these sums have 0.75 states per eV and atom at the Fermi level.", "The remaining notes are on the crystal's structure and ground state.", "In its magnetic order, a distortion strains the crystal by up to 0.4%, which is averaged out in the structure that is given."]}, "run_times": {"this_property": ["r²SCAN single point with band energies, 3 runs (8 atoms, 864 k-points, spin-polarised): from 14 s (bands at 88 k-points) to 31 s (bands at 320 k-points) on 16 vCPUs (AMD EPYC), summing to 68 s.", "BoltzTraP2, band interpolation and Boltzmann transport, 2 runs (8 atoms, 14 bands): 8 s (88 irreducible k-points) and 8 s (169 irreducible k-points) on 4 vCPUs (AMD EPYC).", "Together these used 19 vCPU-minutes."]}}